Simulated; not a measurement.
{"series": "Ir(cyclo[C(CH2)CHCHCHCH])(chd)* (chd is 1,3-cyclohexadiene, C6H8), on the clean faces of conductors", "what_changes": "the face", "about": "These values are gathered from the members' own records, and the series may have further members that aren't given here. A pair of members is compared in the methods that have both. The methods disagree on it if two put it in opposite orders, each by more than any stated margin, and it's otherwise too close to tell if one is within that margin. Signs are counted likewise. A percentage is null where the mean size is within the margin. Agreement between methods doesn't show that they're right.", "quantities": [{"quantity": "the energy of Ir(solid) + 12 CH4(g) → Ir(cyclo[C(CH2)CHCHCHCH])(chd)* + 17 H2(g), in eV", "methods_and_checks": ["Plane-wave PAW DFT. rev-vdW-DF2 made the structures and vibrations, from starts that learned potentials proposed, and r²SCAN+rVV10, optB88-vdW and RPBE are single points on those structures. optB88-vdW is close kin to rev-vdW-DF2, so their agreement shows little, and RPBE has no dispersion, so it binds large fragments too weakly. A star marks what is adsorbed. Each fragment is alone in its cell on a clean face, where a film that grows is crowded and rough. Energies are electronic, with no zero-point energy unless they say so. Against 9 binding energies of H, O and small molecules on Ru, Rh and Ir, derived from measurements, the mean absolute error was 0.33 eV (29% of the mean size) in rev-vdW-DF2, 0.49 (43%) in r²SCAN+rVV10, 0.33 (29%) in optB88-vdW and 0.29 (25%) in RPBE. In rev-vdW-DF2, all of them were too strong. RPBE's error is mostly that of NH₃ and two alkanes, which it binds too weakly or not at all. In rev-vdW-DF2, 7 differences between them of over 0.2 eV (0.61 on average) were 25% off, and 100% had the right sign. So rev-vdW-DF2 missed our pass mark (0.2 eV and 25%, with differences under 50% off and 85% right in sign). Trends between faces are barely tested. No measured case had a halogen, a precursor or a large ligand, or was on Mo or a compound. In all 26 whole reactions that were checked against tabulated enthalpies (of metal halides, carbonyls and RuO₄), all four methods put the way from the gaseous precursor to the film too far uphill, by a mean 1.6 to 1.9 eV a molecule (47% to 57% of the mean size). Their spread doesn't show this error, and how it's shared among the steps is unknown."], "members": [{"member": "Ir(100)", "note": "It has a ring that lies on the slab, and holds its Ir by only one carbon, so it's well on the way to splitting.", "rev-vdW-DF2": 8.21, "r²SCAN+rVV10": 9.14, "optB88-vdW": 8.36, "RPBE": 12.67}, {"member": "Ir(111)", "note": "It has a ring that lies on the slab, and holds its Ir by only one carbon, so it's well on the way to splitting.", "rev-vdW-DF2": 10.07, "r²SCAN+rVV10": 11.14, "optB88-vdW": 10.17, "RPBE": 14.22}, {"member": "Ir(211)", "note": "It has a ring that lies on the slab, and holds its Ir by only one carbon, so it's well on the way to splitting. It has a pose 0.12 eV lower in rev-vdW-DF2 that counts as broken, though its Ir–C distance is only 2.75 Å, so its energy depends on where a bond is taken to end. In DFT 2 of its 6 starts didn't stay whole, and the lowest of those became Ir(chd)* + cyclo[C(CH2)CHCHCHCH]*, so this minimum may be a high and short-lived one, whose energy is no guide to how strongly the face binds it.", "rev-vdW-DF2": 8.3, "r²SCAN+rVV10": 9.16, "optB88-vdW": 8.53, "RPBE": 12.79}], "agreement": {"margin": 0.05, "all methods but RPBE": {"on_each_member's_sign": {"agree": 3, "disagree": 0}, "on_each_pair's_order": {"agree": 2, "disagree": 0, "too_close_to_tell": 1}}, "all methods": {"on_each_member's_sign": {"agree": 3, "disagree": 0}, "on_each_pair's_order": {"agree": 2, "disagree": 0, "too_close_to_tell": 1}}, "r²SCAN+rVV10 against rev-vdW-DF2": {"on_each_member's_sign": {"agree": 3, "disagree": 0}, "on_each_pair's_order": {"agree": 2, "disagree": 0, "too_close_to_tell": 1}, "mean_difference": 0.953, "mean_absolute_difference_as_percent_of_the_mean_size": 10.8, "mean_absolute_difference_in_changes_between_members_as_percent_of_their_mean_size": 11.3}, "optB88-vdW against rev-vdW-DF2": {"on_each_member's_sign": {"agree": 3, "disagree": 0}, "on_each_pair's_order": {"agree": 3, "disagree": 0}, "mean_difference": 0.16, "mean_absolute_difference_as_percent_of_the_mean_size": 1.8, "mean_absolute_difference_in_changes_between_members_as_percent_of_their_mean_size": 7.0}, "RPBE against rev-vdW-DF2": {"on_each_member's_sign": {"agree": 3, "disagree": 0}, "on_each_pair's_order": {"agree": 3, "disagree": 0}, "mean_difference": 4.37, "mean_absolute_difference_as_percent_of_the_mean_size": 49.3, "mean_absolute_difference_in_changes_between_members_as_percent_of_their_mean_size": 18.3}}}]}